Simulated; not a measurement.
{"formula": "Y8Ge3AsTe3", "space_group": "R-3m", "property": "Bader charges", "method": {"name": "r²SCAN+rVV10, with Bader's analysis of the density", "program": "our DFT code", "known_error": "In our tests on over 100 crystals, our DFT code's and VASP's mean charges of an element differed by 0.01 e in the median, and by about 0.3 e at most, in perchlorates, where our DFT code's match a calculation with all the electrons."}, "notes": ["Sites are numbered by element in the order of the structure's list, and are given only where an element's atoms differ by 0.05 e or more.", "A Bader charge is not an oxidation state: in a salt it's usually smaller, and in an alloy it also counts how the atoms share the space.", "Our own script averages the atoms' charges, and gives any maximum of the density on a bond between two like atoms of a non-metal or metalloid to those atoms.", "Electrons between the atoms, as in an electride, count as an atom's unless the density has a maximum there.", "The values leave out spin–orbit coupling."], "structure": {"cell": {"a": 8.39, "c": 20.894}, "sites": [["Y", "6c", 0, 0, 0.2401], ["Y", "18h", 0.1636, 0.8364, 0.0923], ["Ge", "9d", 0.5, 0, 0.5], ["As", "3b", 0, 0, 0.5], ["Te", "9e", 0.5, 0, 0]], "relaxed_in": "r²SCAN+rVV10", "starting_structure": "a calculated one from the Alexandria database"}, "values": {"mean_charges_e": {"Y": 1.61, "Ge": -2.2, "As": -1.89, "Te": -1.48}, "charges_of_unlike_sites_e": {"Y1": 1.71, "Y2": 1.58}, "mean_basin_volumes_Å3": {"Y": 19.5, "Ge": 36.5, "As": 34.4, "Te": 41.5}}, "ground_state": {"method": "r²SCAN+rVV10", "program": "our DFT code", "energy_above_hull_meV_per_atom": 80, "magnetic_order": "none"}, "run_times": {"this_property": ["Our DFT code, r²SCAN+rVV10 single point with Bader charges (15 atoms, 6×6×6 k-mesh): 24 s on 16 vCPUs (Intel Xeon)."]}}